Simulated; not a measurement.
{"formula": "Mg2Rh3Ga", "space_group": "Cmmm", "property": "orbital make-up of the electronic states", "method": {"name": "r²SCAN, with Löwdin's projections of the states", "program": "our DFT code", "known_error": "In our tests on 61 crystals, our DFT code and VASP agreed within 0.05 eV on a centre and 1 point on a share nine times in ten, but another choice of orbitals often changes a share by 10 to 60% of itself, and typically moves a centre by 0.1 eV, or by 0.3 for an early metal's d and 0.7 for a metal's p."}, "notes": ["Our DFT code projects the states on free atoms' orbitals, made orthogonal by Löwdin's method, and our own script averages over energy, so counts and shares are approximate.", "A shell's centre is the mean energy of the middle 80% of its filled states, over all its element's atoms, and its marks are the means around their 10% and 90% points. Its count includes its share of the bonds, so a formally empty shell has one too.", "Energies are from the Fermi level, and states are counted down to −12 eV, or −17 for Ga 4s and Ga 4p. A shell may have gaps between its marks, so its centre is a mean and needn't be a level. Weight in a distant band can pull a mark far out, and the centre too.", "Densities of states are of both spins, and are converged to about 5%, except beside narrow peaks and in dips. Those at the Fermi level are averaged over about 0.1 eV, so beside a steep edge they take in its tail.", "The rest of the states lies in shells that aren't named, such as most elements' outer s, or in no orbital, as between the atoms. Most metals' empty p shells aren't projected on, so their neighbours' counts and shares take in part of that weight."], "values": {"filled_shells": {"Rh 4d": {"electrons_per_atom": 8.7, "centre_eV": -2.03, "lower_mark_eV": -3.8, "upper_mark_eV": -0.7}, "Ga 4s": {"electrons_per_atom": 1.1, "centre_eV": -7.0, "lower_mark_eV": -8.7, "upper_mark_eV": -3.1}, "Ga 4p": {"electrons_per_atom": 2.3, "centre_eV": -3.46, "lower_mark_eV": -6.1, "upper_mark_eV": -0.7}}, "states_at_the_fermi_level_per_eV_per_atom": 0.34, "mean_states_per_eV_per_atom_in_ranges_from_the_fermi_level": {"−1.5 to 0 eV": 1.25, "−0.3 to 0 eV": 0.4, "0 to 0.3 eV": 0.32, "0 to 1.5 eV": 0.22}, "shares_at_the_fermi_level_percent": {"Rh 4d": 65, "Ga 4p": 12, "Ga 4s": 1, "the rest": 21}, "states_at_the_fermi_level_per_eV_per_atom_of_its_element": {"Rh 4d": 0.45, "Ga 4s": 0.028, "Ga 4p": 0.25}}, "structure": {"cell": {"a": 4.315, "b": 12.936, "c": 3.053}, "sites": [["Mg", "4i", 0, 0.3309, 0], ["Rh", "2c", 0.5, 0, 0.5], ["Rh", "4j", 0, 0.1592, 0.5], ["Ga", "2a", 0, 0, 0]], "relaxed_in": "r²SCAN", "starting_structure": "a calculated one from the Alexandria database"}, "ground_state": {"method": "r²SCAN", "program": "our DFT code", "energy_above_hull_meV_per_atom": 6, "magnetic_order": "none"}, "notes_on_the_results": {"notes": ["Within 1.5 eV of the Fermi level the density of states, per eV and atom and averaged over about 0.1 eV, is highest (2.01) at −1.15 eV. It stays above half of that from −2.08 to −0.48 eV, which reaches beyond those 1.5 eV. Within 1.5 eV of the Fermi level it is lowest (0.13) at +0.85 eV.", "The remaining notes are on the crystal's structure and ground state.", "The crystal lies 6 meV per atom above another structure of this formula, one built by analogy with a form of Mg₂Rh₃Sn, in space group P-3m1."]}, "run_times": {"this_property": ["Our DFT code, r²SCAN single point with density of states (6 atoms, 972 k-points, 5,376-point k-mesh for the density of states): 19 s on 16 vCPUs (AMD EPYC)."]}}